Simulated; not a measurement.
{"defect": "La in place of Ti", "place": "in the electrode's outer plane at interface 1", "stack": "monoclinic HfO₂(010) between TiN(001) electrodes with 7.5 more O per nm²", "series": ["The electrode's outermost Ti site at interface 1, in a stack of monoclinic HfO₂(010) between TiN(001) electrodes with 7.5 more O per nm², by what takes it", "La in place of Ti, in a stack of monoclinic HfO₂(010) between TiN(001) electrodes with 7.5 more O per nm², by its depth"], "model": "The clean cell has 304 atoms and an area of 107 Å², with sides of 10.6 and 10.7 Å. It repeats the electrode and the oxide with no vacuum, so it's a shorted capacitor with two interfaces, whose outer planes of metal are 21.9 Å apart. The electrode is 5 atomic planes of rock-salt TiN(001). It's strained by +2.5% and −3.0% in the plane, to fit the oxide, which has r²SCAN's lattice. The oxide has 8 O atoms beyond its formula for each interface. From interface 1 to 2, its planes of 8 cations have 16, 16, 16, 16, 16, 16, 16 and 16 O atoms before, between and after them. The learned potential PET-MAD annealed its faces from 2200 K, with springs that kept the electrode whole and the layers from mixing. r²SCAN took the lowest of 3 such stacks, tried 14 local disturbances on it (none of the last round lowered it by over 0.06 eV), and relaxed its atoms and period. It is one model, and a real interface has many structures.", "method": "Plane-wave PAW DFT, with waves that fade out about a cutoff of 510 eV and end at 561, a shifted 2×2×1 k-mesh and 0.2 eV of Gaussian smearing, extrapolated to none. The meta-GGA r²SCAN relaxed all the atoms. The screened hybrid HSE06, the meta-GGA LAK and the GGA PBEsol are single points on its structures. Each functional's last run had a search for lower electronic states, and a free spin unless a note says otherwise. A hybrid gives the oxide the widest gap of these, and is the least suited to the metal. The learned potential PET-MAD relaxed 13 starts at this site. r²SCAN relaxed 2 of the resulting forms. Before r²SCAN's lowest form was chosen, another learned potential relaxed 64 distortions of the best so far, which gave no new form to try. The lattice is the clean stack's. Every formation energy includes r²SCAN's step to a 4×4×1 mesh, which is +0.05 eV. The oxide's band edges are its bulk's in the same functional, lined up by the potential at its inner atoms. The cell is neutral, so any charge on the defect comes from the electrodes, whose Fermi level sets it. Every value is for this cell's 9.4 × 10¹³ defects per cm², with no correction to a lone defect. Inside the oxide that density favours smaller charges, lowers a positive defect's levels and raises a negative one's. No value has vibrations or temperature.", "known_errors": "Against 10 measured barriers for electrons, in stacks with stoichiometric interfaces, HSE06 was 1.34 eV off on average (42% of their size), mostly too low. That failed our check, as it did no better between like cases than predicting no change. Against 8 measured barriers for electrons, in stacks with oxidised interfaces, HSE06 was 0.80 eV off on average (25% of their size), mostly too low. That failed our check, as it did no better between like cases than predicting no change. A defect's shift of the barrier had the measured sign in 9 of 9 cases in HSE06, as a median over sites, though 7 of those medians were under 0.1 eV. No formation energy or size of a shift was checked. Where this model's barriers differ from a real gate's, a defect inside the oxide can take another charge there, and its energy differs by about its charge times that. In r²SCAN, doubling the cell's area (at one k-point) lowered the formation energies of charged defects inside the oxide by 0.07 to 0.21 eV in HfO₂ (four cases, averaging 3.5% of their mean size) and by 0.4 to 0.5 eV in SiO₂ (three, 23%). It moved two in amorphous Al₂O₃ by −0.1 and +0.7 eV, the second of which had rebuilt the small cell's glass, and two at an interface by up to 0.06 eV. A harder search, from other random starts, agreed within 0.02 eV in 22 of 23 sampled cases, and lowered one O vacancy in a glass by 1.4 eV (23%). Both used only PET-MAD. Further starts from another learned potential lowered 5 of 50 cases by over 0.1 eV, by a median of 0.4 eV (19%) and up to 4.8, and the method says whether this case had those. No search annealed, so a lower form can still be missed, above all in a glass.", "conventions": "A formation energy exchanges atoms with double hcp La and hcp Ti. A solid element has its r²SCAN structure and no spin, and a hybrid's energy for a metal is a doubtful zero. Edges and peaks count from the Fermi level, and the near atoms' places from the defect, with z rising through the oxide from interface 1 to 2. The barrier runs from the Fermi level to the oxide's conduction edge. The bands' shift fades towards a far electrode because the two are shorted. The barrier's shift follows that of the bands back to the nearer interface, and a positive one raises the electrode's effective work function.", "the_site_in_the_clean_stack_in_r²SCAN": [{"atom": "Ti104", "bonds_angstrom": ["O 1.93", "N 2.07", "N 2.13", "N 2.16", "N 2.16", "N 2.25"], "bader_charge": 2.07}], "formation_energy_eV": {"HSE06": 0.13, "LAK": 0.71, "r²SCAN": 0.31, "PBEsol": 0.19}, "electron_barrier_of_the_clean_interface_eV": {"HSE06": 2.23, "LAK": 2.04, "r²SCAN": 1.93, "PBEsol": 1.67}, "shift_of_that_barrier_eV": {"HSE06": 0.02, "LAK": -0.02, "r²SCAN": -0.02, "PBEsol": -0.02}, "agreement_of_the_functionals": {"formation_energy": "the same sign in all, with a spread of 0.58 eV, or 173% of its mean size", "shift_of_the_barrier": "within 0.02 eV of zero in all, with a spread of 0.04 eV"}, "relaxed_structure": {"r²SCAN": {"bonds_angstrom": {"La305": {"O290": 2.26, "N101": 2.43, "O125": 2.45, "N98": 2.46, "N100": 2.47, "N97": 2.51, "N74": 2.83, "O121": 2.86, "O123": 3.1}}, "new_bonds_between_host_atoms_angstrom": {"Hf132–O152": 2.67}, "broken_bonds_angstrom": {"Hf132–O147": 2.91}, "largest_move_of_a_host_atom_angstrom": {"within 5 Å": 0.82, "beyond": 0.28}, "near_atoms_angstrom": {"La305": [0.0, 0.0, 0.0], "O290": [-0.47, 0.55, 2.14], "N101": [-0.36, -2.24, -0.87], "O125": [0.61, -1.77, 1.58], "N98": [-2.25, 0.53, -0.85], "N100": [2.23, -0.71, -0.79], "N97": [0.33, 2.35, -0.82], "N74": [0.03, 0.02, -2.83], "O121": [2.17, 0.94, 1.6], "O123": [-2.3, -1.61, 1.31], "Ti105": [-2.52, -1.74, -0.65], "Ti103": [2.12, 2.39, 0.28], "Ti112": [1.88, -2.67, 0.28], "Ti115": [-1.8, 2.64, -0.72], "Hf133": [1.25, -0.42, 3.05], "Ti85": [2.1, -0.44, -2.63], "Ti86": [-0.3, -2.08, -2.77]}}}, "electrons": {"HSE06": {"oxide_edges_nearest_the_defect_in_the_clean_stack_eV": {"valence": -3.45, "conduction": 2.23}, "bader_charges": {"La305": 2.01, "O290": -1.33, "N101": -1.62, "O125": -1.33, "N98": -1.67, "N100": -1.54, "N97": -1.67}, "their_changes_from_the_clean_stack": {"O290": -0.02, "N101": 0.06, "O125": -0.07, "N98": 0.03, "N100": 0.07, "N97": 0.01}, "spin_on_the_near_atoms_muB": 0.07, "shift_of_the_oxide's_bands_eV_by_distance_from_that_interface": {"5 Å": 0.01, "8 Å": 0.02, "11 Å": 0.03, "14 Å": 0.03, "17 Å": 0.03}}, "LAK": {"oxide_edges_nearest_the_defect_in_the_clean_stack_eV": {"valence": -2.76, "conduction": 2.04}, "bader_charges": {"La305": 2.01, "O290": -1.33, "N101": -1.62, "O125": -1.32, "N98": -1.67, "N100": -1.53, "N97": -1.68}, "their_changes_from_the_clean_stack": {"O290": -0.02, "N101": 0.07, "O125": -0.07, "N98": 0.03, "N100": 0.07, "N97": 0.01}, "spin_on_the_near_atoms_muB": 0.0, "shift_of_the_oxide's_bands_eV_by_distance_from_that_interface": {"5 Å": -0.02, "8 Å": -0.01, "11 Å": 0.01, "14 Å": 0.02, "17 Å": 0.02}}, "r²SCAN": {"oxide_edges_nearest_the_defect_in_the_clean_stack_eV": {"valence": -2.65, "conduction": 1.93}, "bader_charges": {"La305": 1.98, "O290": -1.3, "N101": -1.57, "O125": -1.3, "N98": -1.62, "N100": -1.49, "N97": -1.63}, "their_changes_from_the_clean_stack": {"O290": -0.02, "N101": 0.06, "O125": -0.07, "N98": 0.03, "N100": 0.06, "N97": 0.01}, "spin_on_the_near_atoms_muB": 0.0, "shift_of_the_oxide's_bands_eV_by_distance_from_that_interface": {"5 Å": -0.02, "8 Å": 0.0, "11 Å": 0.01, "14 Å": 0.02, "17 Å": 0.02}}, "PBEsol": {"oxide_edges_nearest_the_defect_in_the_clean_stack_eV": {"valence": -2.3, "conduction": 1.67}, "bader_charges": {"La305": 1.89, "O290": -1.25, "N101": -1.48, "O125": -1.25, "N98": -1.54, "N100": -1.41, "N97": -1.54}, "their_changes_from_the_clean_stack": {"O290": -0.03, "N101": 0.06, "O125": -0.07, "N98": 0.02, "N100": 0.06, "N97": 0.0}, "spin_on_the_near_atoms_muB": 0.0, "shift_of_the_oxide's_bands_eV_by_distance_from_that_interface": {"5 Å": -0.02, "8 Å": 0.0, "11 Å": 0.01, "14 Å": 0.01, "17 Å": 0.02}}}, "run_times": ["search of the defect's forms with the learned potential PET-MAD (304 atoms): 233 s on 16 vCPUs (AMD EPYC).", "relaxation with r²SCAN, 4 runs (304 atoms): 142 to 1,408 s each on 16 vCPUs (AMD EPYC, AMD EPYC 9755).", "single point with r²SCAN, 4 runs (304 atoms): 328 to 1,383 s each on 32 vCPUs (AMD EPYC, AMD EPYC 9755, Intel Xeon).", "relaxations with a learned potential, and not DFT (304 atoms): 8 s on one shared H100.", "single point with HSE06 (304 atoms): 545 s on one H200.", "run in the DFT code that needed a larger machine (304 atoms): 3,115 s on 60 vCPUs (AMD EPYC).", "single point with HSE06 (304 atoms): 796 s on one H100.", "single point with LAK, 2 runs (304 atoms): 719 to 2,255 s each on 32 vCPUs (AMD EPYC, AMD EPYC 9755).", "single point with PBEsol, 2 runs (304 atoms): 434 to 1,772 s each on 32 vCPUs (AMD EPYC, AMD EPYC 9755)."]}